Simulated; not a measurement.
{"material": "amorphous SiO₂/largely crystalline HfO₂ with an oxide layer of La, at 10.9×10¹⁴ cations/cm²", "family": "thinner and thicker dipole layers between amorphous silica and largely crystalline hafnia", "design": {"dopant": "La", "codopant": null, "share": 50, "cations": 12}, "added_cations_1e14_per_cm2": {"La": 10.88}, "method": "Learned potentials made this structure. NEP89 quenched the two films, and PET-MAD relaxed them, and then, with every mass set to 25 u, melted the middle of the stack at 5000 K, held it at 3200 K for 4.5 ps, cooled it to 1400 K in 9 ps and then to 100 K, and relaxed it. r²SCAN at 500 eV (PAW, Γ point, dipole correction) then relaxed it for up to 12 steps, towards 0.12 eV/Å. Atoms tagged 0 stayed where the potentials put them, and those tagged 2 moved as one body. The undoped stacks' and crystalline oxides' values were calculated beforehand in the DFT code, with the same PAW files. A threshold shift is the vacuum step of a blank, which is the same stack with a layer of HfO₂, less this stack's. The blank's layer has as many cations as this one. What HSE06 adds to the blank is taken from a blank with eight. No cell was tested for whether bonds still join the silica to the hafnia.", "check_against_measurements": "At this dose the method failed its check. With La, Al and Y, mean shifts from the blank were 0.37 V off, where predicting no shift gives 0.29, though the three came out in the measured order. From the stack with no layer, which wasn't the check's zero, they were 0.20 V off. The measured values were interpolated or scaled from other doses, and the other elements and quantities are unchecked at this one. Measured with La alone, in other stacks: −55 mV for each 10¹⁴/cm² (Suarez-Segovia et al., IEEE Electron Device Letters), and −0.35 V from a cap of unknown dose (Sato et al., VLSI Symposium 2008).", "limits": "There is no silicon channel, gate metal or fixed charge, and the layer was put at the interface by hand. The potentials have no explicit long-range electrostatics. PET-MAD's energies favour large dipoles more than r²SCAN's do, so it probably exaggerates differences between layers. The slab's free faces can set its gap. The melt's height is fixed by an assumed volume for each oxide, which the added thickness mostly repeats.", "note": "This is one small glass. Its step scatters from glass to glass by 0.6 to 1.2 V, depending on the layer, so only the mean of many is a prediction. A state's shares are as the DFT code divides it among the atoms, and another division would give other shares.", "zero_of_the_shifts": "The blank only adds HfO₂ to HfO₂, which should shift nothing, yet its vacuum step lies 0.41 ± 0.05 V from that of the stack with no layer, for an unknown cause. So the zero of these shifts is unsure by about that much, and those from the blank were mostly more negative than the measured ones.", "threshold_shift_of_all_cells_V": {"mean": -0.911, "standard_error": 0.063, "cells": 128, "mean_from_the_stack_with_no_layer": -0.501}, "r2SCAN": {"vacuum_step_hafnia_less_silica_eV": -0.199, "slab_gap_eV": 3.679, "highest_filled_state_shares": {"O": 0.95, "Si": 0.0, "Hf": 0.04, "La": 0.02}, "lowest_empty_state_shares": {"O": 0.69, "Si": 0.21, "Hf": 0.04, "La": 0.06}, "threshold_shift_V": -1.474, "largest_force_left_eV_per_angstrom": 0.09, "dopants": {"La": {"effective_coordination_number": 5.59, "oxygen_bond_angstrom": 2.433, "share_of_its_oxygens_on_Si": 0.38, "share_of_its_oxygens_on_Hf": 0.51}}, "Si_O_Si_bridges": 42, "oxygens_on_one_Si": 12, "O_O_bonds": 0}, "structure_from_the_learned_potentials": {"cell_angstrom": [10.5, 10.5, 31.0], "elements": "O O O O O Si Si O Si Si Si Si O O O O O O Si O O O Si O Si Si O Si Si O O O O O O Si O O O O Si O O O O Si Si Si O O O Si Si Si O O O O O O O Si O O O Si O O Si Si O O Hf O O O Hf Hf O O O O Hf O O Hf O O Hf O Hf O O O Hf O O O O O Hf Hf O O O O O O O Hf O O O O O O O Hf Hf Hf Hf O O O O O Hf O O Hf Hf O O Hf Hf O O Hf Hf O Hf Hf O O La O O La O La La O La O O O O O La La O O O O La O O La La La La O O O", "tags": "000111011101001011000011101100111010001100010100101011000010011110001111122112112121112111222211122221122222211211121122211122222212112112111221111111111111111111111111111111", "positions_angstrom": [[0.65, 7.372, 8.625], [7.923, 1.244, 8.854], [8.606, 9.774, 5.841], [0.916, 0.753, 13.991], [6.011, 8.266, 10.079], [7.332, 7.313, 9.908], [7.054, 9.508, 6.284], [7.264, 6.176, 11.055], [8.304, 2.814, 9.204], [7.743, 4.691, 11.532], [3.577, 5.791, 7.216], [5.684, 8.773, 16.239], [9.646, 9.429, 8.149], [1.666, 3.479, 5.289], [8.841, 7.988, 10.149], [0.365, 2.667, 7.387], [2.813, 2.417, 13.259], [2.964, 6.223, 11.267], [6.63, 6.561, 7.019], [2.725, 1.775, 6.911], [2.504, 6.864, 6.617], [7.392, 6.573, 8.464], [4.356, 8.969, 13.607], [1.954, 0.686, 11.466], [0.009, 3.692, 11.04], [6.426, 0.661, 8.591], [5.624, 0.366, 9.982], [2.914, 6.165, 12.938], [10.016, 9.482, 6.581], [9.395, 3.806, 5.516], [9.384, 4.723, 11.679], [9.759, 2.813, 9.898], [5.538, 8.353, 14.619], [0.58, 0.2, 6.398], [4.997, 9.424, 12.17], [1.262, 1.297, 7.4], [8.175, 3.65, 7.829], [7.003, 2.709, 5.59], [9.165, 1.919, 14.788], [3.767, 3.799, 10.532], [0.353, 3.848, 6.24], [1.536, 0.612, 8.829], [5.041, 6.431, 7.308], [3.401, 9.494, 10.048], [3.737, 4.37, 6.47], [9.895, 0.474, 14.712], [5.783, 1.675, 5.899], [3.136, 2.977, 5.905], [0.41, 2.71, 12.271], [4.432, 2.27, 5.172], [3.262, 7.757, 13.407], [7.929, 3.869, 6.243], [2.765, 4.988, 10.205], [1.936, 10.253, 10.156], [6.676, 9.743, 7.857], [6.801, 7.912, 6.114], [5.627, 1.62, 7.534], [6.175, 0.134, 5.458], [7.359, 3.541, 10.377], [0.434, 5.36, 6.857], [0.163, 8.031, 6.164], [10.184, 8.474, 9.326], [0.678, 9.204, 10.398], [9.208, 9.765, 13.908], [4.979, 8.798, 19.9], [0.928, 6.899, 7.07], [2.892, 5.455, 8.648], [7.207, 5.324, 6.132], [4.976, 9.458, 10.56], [1.542, 1.613, 12.739], [1.203, 4.495, 10.377], [7.002, 4.36, 12.9], [3.443, 2.466, 20.666], [1.514, 0.204, 23.815], [10.258, 8.31, 25.825], [6.2, 6.929, 21.967], [4.948, 4.414, 18.281], [3.261, 1.621, 24.298], [10.302, 9.634, 21.436], [10.39, 5.456, 17.093], [6.763, 0.251, 25.77], [8.954, 8.881, 19.208], [10.259, 6.87, 24.302], [6.762, 7.691, 16.803], [1.585, 3.628, 16.093], [8.944, 3.431, 21.995], [5.01, 7.984, 24.011], [2.967, 1.493, 22.286], [1.802, 10.31, 21.69], [8.375, 1.045, 19.783], [5.011, 9.457, 25.4], [8.522, 5.456, 23.816], [3.261, 0.252, 25.771], [8.508, 7.982, 24.014], [1.56, 4.491, 17.906], [4.984, 1.117, 20.431], [9.961, 1.701, 22.181], [6.757, 8.31, 25.828], [5.01, 2.736, 24.008], [6.762, 5.5, 25.77], [5.011, 4.207, 25.399], [1.472, 5.565, 21.671], [5.219, 4.066, 16.302], [10.264, 5.501, 25.775], [3.261, 5.502, 25.773], [3.262, 8.312, 25.826], [8.522, 0.204, 23.816], [1.513, 5.454, 23.816], [10.263, 0.25, 25.773], [10.492, 7.908, 20.072], [5.954, 2.316, 18.19], [8.511, 2.733, 24.013], [5.298, 3.69, 20.498], [1.81, 8.789, 20.279], [6.089, 10.304, 16.584], [1.51, 7.982, 24.015], [10.499, 6.937, 21.965], [4.79, 5.392, 21.626], [3.259, 6.872, 24.3], [6.758, 6.871, 24.302], [1.511, 9.457, 25.401], [4.816, 6.048, 19.722], [0.15, 4.143, 21.651], [3.659, 10.181, 14.363], [5.016, 0.208, 23.815], [10.263, 3.06, 25.822], [8.511, 9.456, 25.4], [6.759, 3.061, 25.824], [1.514, 2.733, 24.011], [1.513, 4.206, 25.4], [8.602, 0.141, 21.588], [3.263, 3.06, 25.825], [7.235, 1.908, 22.099], [6.702, 2.183, 20.096], [6.76, 1.623, 24.3], [3.068, 4.2, 21.629], [3.292, 5.527, 17.587], [8.514, 4.206, 25.4], [5.166, 8.859, 21.909], [7.001, 9.529, 21.689], [8.827, 4.587, 18.304], [10.262, 1.62, 24.299], [5.012, 5.457, 23.814], [3.309, 6.687, 22.123], [10.164, 4.311, 14.931], [1.4, 5.952, 19.675], [2.042, 1.009, 19.986], [9.997, 7.608, 13.198], [2.55, 0.702, 17.098], [3.125, 7.483, 18.903], [7.022, 2.009, 15.929], [0.445, 7.889, 15.101], [7.008, 7.393, 19.464], [4.126, 5.204, 13.472], [8.124, 3.766, 20.212], [8.704, 6.299, 14.566], [0.892, 8.292, 17.948], [3.157, 3.217, 18.72], [4.931, 3.131, 12.325], [0.222, 0.881, 18.493], [9.142, 6.365, 19.196], [3.345, 9.35, 22.307], [10.24, 10.489, 16.262], [1.376, 5.858, 13.369], [9.465, 7.81, 16.824], [8.222, 4.057, 16.354], [6.846, 5.245, 18.297], [3.437, 2.371, 15.521], [2.029, 9.288, 15.822], [4.408, 0.242, 18.383], [6.461, 5.616, 15.087], [5.476, 2.206, 14.358], [4.205, 8.609, 16.958], [10.439, 3.197, 18.497]]}, "structure_after_r2SCAN": {"cell_angstrom": [10.5, 10.5, 31.0], "elements": "O O O O O Si Si O Si Si Si Si O O O O O O Si O O O Si O Si Si O Si Si O O O O O O Si O O O O Si O O O O Si Si Si O O O Si Si Si O O O O O O O Si O O O Si O O Si Si O O Hf O O O Hf Hf O O O O Hf O O Hf O O Hf O Hf O O O Hf O O O O O Hf Hf O O O O O O O Hf O O O O O O O Hf Hf Hf Hf O O O O O Hf O O Hf Hf O O Hf Hf O O Hf Hf O Hf Hf O O La O O La O La La O La O O O O O La La O O O O La O O La La La La O O O", "tags": "000111011101001011000011101100111010001100010100101011000010011110001111122112112121112111222211122221122222211211121122211122222212112112111221111111111111111111111111111111", "positions_angstrom": [[0.65, 7.372, 8.625], [7.923, 1.244, 8.854], [8.606, 9.774, 5.841], [1.008, 0.607, 13.83], [6.041, 8.227, 10.022], [7.362, 7.29, 9.912], [7.054, 9.508, 6.284], [7.346, 6.152, 11.059], [8.314, 2.803, 9.196], [7.806, 4.654, 11.523], [3.577, 5.791, 7.216], [5.777, 8.673, 16.014], [9.646, 9.429, 8.149], [1.666, 3.479, 5.289], [8.865, 7.977, 10.143], [0.365, 2.667, 7.387], [2.87, 2.374, 13.152], [3.076, 6.106, 11.207], [6.63, 6.561, 7.019], [2.725, 1.775, 6.911], [2.504, 6.864, 6.617], [7.392, 6.573, 8.464], [4.395, 8.869, 13.487], [2.115, 0.612, 11.394], [0.06, 3.627, 10.982], [6.426, 0.661, 8.591], [5.614, 0.34, 9.955], [2.991, 6.056, 12.874], [10.016, 9.482, 6.581], [9.395, 3.806, 5.516], [9.448, 4.658, 11.651], [9.781, 2.778, 9.844], [5.639, 8.258, 14.403], [0.58, 0.2, 6.398], [4.977, 9.348, 12.053], [1.262, 1.297, 7.4], [8.175, 3.65, 7.829], [7.003, 2.709, 5.59], [9.216, 1.742, 14.466], [3.75, 3.636, 10.384], [0.353, 3.848, 6.24], [1.536, 0.612, 8.829], [5.041, 6.431, 7.308], [3.427, 9.408, 9.885], [3.737, 4.37, 6.47], [9.947, 0.303, 14.439], [5.783, 1.675, 5.899], [3.136, 2.977, 5.905], [0.482, 2.606, 12.162], [4.432, 2.27, 5.172], [3.291, 7.659, 13.327], [7.929, 3.869, 6.243], [2.802, 4.884, 10.162], [1.994, 10.198, 10.094], [6.676, 9.743, 7.857], [6.801, 7.912, 6.114], [5.627, 1.62, 7.534], [6.175, 0.134, 5.458], [7.384, 3.543, 10.352], [0.434, 5.36, 6.857], [0.163, 8.031, 6.164], [10.196, 8.48, 9.325], [0.715, 9.186, 10.377], [9.309, 9.621, 13.557], [5.102, 8.623, 19.608], [0.928, 6.899, 7.07], [2.892, 5.455, 8.648], [7.207, 5.324, 6.132], [4.977, 9.402, 10.464], [1.632, 1.53, 12.639], [1.217, 4.466, 10.312], [7.082, 4.284, 12.879], [3.586, 2.309, 20.378], [1.676, 0.04, 23.485], [10.42, 8.145, 25.495], [6.361, 6.75, 21.653], [5.089, 4.221, 18.005], [3.423, 1.456, 23.969], [10.465, 9.495, 21.096], [10.534, 5.3, 16.825], [6.925, 0.086, 25.44], [9.047, 8.738, 18.964], [10.421, 6.705, 23.972], [6.866, 7.612, 16.584], [1.676, 3.417, 15.839], [9.092, 3.265, 21.674], [5.172, 7.819, 23.682], [3.11, 1.336, 21.976], [1.962, 10.128, 21.386], [8.514, 0.9, 19.476], [5.173, 9.292, 25.07], [8.684, 5.291, 23.486], [3.422, 0.087, 25.442], [8.669, 7.817, 23.684], [1.691, 4.326, 17.628], [5.128, 0.942, 20.172], [10.111, 1.536, 21.85], [6.919, 8.145, 25.498], [5.172, 2.571, 23.678], [6.924, 5.336, 25.441], [5.173, 4.042, 25.069], [1.614, 5.411, 21.352], [5.357, 3.815, 16.028], [10.425, 5.336, 25.445], [3.423, 5.337, 25.443], [3.423, 8.147, 25.496], [8.684, 0.039, 23.486], [1.675, 5.289, 23.486], [10.425, 0.085, 25.443], [10.624, 7.766, 19.76], [6.07, 2.148, 17.921], [8.673, 2.568, 23.683], [5.45, 3.517, 20.229], [1.982, 8.572, 20.028], [6.161, 10.203, 16.354], [1.672, 7.818, 23.685], [10.656, 6.786, 21.664], [4.932, 5.228, 21.321], [3.421, 6.707, 23.971], [6.92, 6.706, 23.972], [1.673, 9.292, 25.071], [4.962, 5.853, 19.417], [0.285, 3.997, 21.341], [3.719, 10.086, 14.249], [5.177, 0.044, 23.485], [10.425, 2.895, 25.493], [8.673, 9.291, 25.071], [6.921, 2.896, 25.494], [1.676, 2.568, 23.681], [1.675, 4.041, 25.07], [8.748, -0.034, 21.26], [3.425, 2.896, 25.495], [7.385, 1.731, 21.792], [6.836, 2.01, 19.802], [6.922, 1.458, 23.97], [3.206, 4.053, 21.303], [3.444, 5.329, 17.276], [8.676, 4.041, 25.07], [5.308, 8.707, 21.619], [7.15, 9.356, 21.379], [8.972, 4.435, 18.031], [10.424, 1.455, 23.969], [5.174, 5.292, 23.484], [3.467, 6.536, 21.799], [10.288, 4.158, 14.686], [1.545, 5.753, 19.353], [2.226, 0.821, 19.692], [10.037, 7.463, 12.953], [2.546, 0.513, 16.905], [3.277, 7.288, 18.627], [7.112, 1.869, 15.632], [0.499, 7.778, 14.84], [7.139, 7.237, 19.224], [4.218, 5.127, 13.396], [8.234, 3.618, 19.903], [8.773, 6.216, 14.403], [0.97, 8.153, 17.717], [3.307, 3.021, 18.41], [4.995, 3.112, 12.228], [0.364, 0.723, 18.217], [9.279, 6.21, 18.922], [3.505, 9.206, 22.045], [10.216, 10.304, 15.996], [1.451, 5.698, 13.242], [9.529, 7.666, 16.56], [8.388, 3.857, 16.11], [6.97, 5.131, 17.905], [3.543, 2.144, 15.372], [2.076, 9.12, 15.621], [4.478, 0.074, 18.164], [6.587, 5.535, 15.034], [5.54, 1.935, 14.061], [4.297, 8.464, 16.708], [10.583, 3.058, 18.266]]}, "run_times": ["melt and quench of 2 cells with the learned potential PET-MAD, 64 runs (174 atoms): 2,395 to 6,739 s each on 4 vCPUs (AMD EPYC, Intel Xeon).", "r²SCAN relaxation, 128 runs (174 atoms): 139 to 1,175 s each on 16 vCPUs (AMD EPYC, Intel Xeon).", "HSE06 single point, 4 runs (174 atoms): 492 to 1,382 s each on 16 vCPUs (AMD EPYC, Intel Xeon)."]}